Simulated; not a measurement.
{"formula": "VB2O4", "space_group": "C2/c", "property": "effective masses", "method": {"name": "r²SCAN+U without spin–orbit coupling or phonons, as the bare bands' conductivity masses, averaged over each edge's carriers at 300 K", "program": "The DFT code and BoltzTraP2 26.3.1"}, "notes": ["A carrier's mass is the harmonic mean over directions.", "The distance to the next band is the least at one k-point, among the states within 0.1 eV of the edge.", "The moments are held in their order, which a real crystal may have lost at 300 K. Another order, even of nearly the same energy, can halve or double a heavy mass.", "These masses can depend strongly on the U, and with the same U two codes differed by a quarter in one of our tests. Real carriers in such a crystal may hop as small polarons, which are left out.", "The remaining notes are on the crystal's structure and ground state.", "In our tests on oxides, the gap in r²SCAN with a U missed measured ones by 0.5 eV on average, and was about as often too wide as too narrow.", "r²SCAN+U can choose the wrong magnetic order, or give one to a crystal that really has none."], "caution": "Some of these results are doubtful; see the notes after them.", "structure": {"cell": {"a": 9.576, "b": 5.574, "c": 4.443, "beta": 108.67}, "sites": [["V", "4e", 0, 0.1413, 0.25], ["B", "8f", 0.1864, 0.3928, 0.8752], ["O", "8f", 0.1389, 0.4128, 0.5334], ["O", "8f", 0.1481, 0.1508, 0.9797]], "relaxed_in": "r²SCAN+U (U = 1 eV on V)", "starting_structure": "a calculated one from the Open Quantum Materials Database"}, "values": {"electron_mass_mₑ": 5.0, "electron_masses_by_direction_mₑ": {"along b": 2.5, "normal to the bc plane": 6.4, "along c": 21}, "electron_density_of_states_mass_mₑ": 7.6, "effective_density_of_conduction_states_at_300_K_per_cm3": 5.3e+20, "distance_to_the_next_conduction_band_of_its_spin_eV": 0.0, "hole_mass_mₑ": 7.9, "hole_masses_by_direction_mₑ": {"at 5° from c": 4.0, "at 5° from the normal to the bc plane": 15, "along b": 15}, "hole_density_of_states_mass_mₑ": 8.3, "effective_density_of_valence_states_at_300_K_per_cm3": 6e+20, "distance_to_the_next_valence_band_of_its_spin_eV": 0.0}, "ground_state": {"method": "r²SCAN+U", "program": "dft", "energy_above_hull_meV_per_atom": 0, "magnetic_order": "antiferromagnetic"}, "notes_on_the_results": {"notes": ["The magnetic cell is twice as large as the crystal's primitive cell. That folds the bands, so the next band can be the same one, brought from another wavevector."], "on_the_method": {"known_error": "We have no test on magnets or on bands as narrow as its electrons' and holes', whose masses depend strongly on the functional and the U, and whose real carriers often hop as small polarons."}}, "run_times": {"this_property": ["r²SCAN+U single point with band energies, 6 runs (28 atoms, 200 k-points, spin-polarised): from 13 s (bands at 1 k-point) to 61 s (bands at 320 k-points) on 16 vCPUs (AMD EPYC), summing to 4.1 min.", "BoltzTraP2, band interpolation and Boltzmann transport (28 atoms, 20 bands, 376 irreducible k-points): 9 s on 4 vCPUs (AMD EPYC).", "Together these used 66 vCPU-minutes."]}}